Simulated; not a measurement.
{"formula": "SrSb2O6", "space_group": "P6_3/mcm", "property": "electric field gradients and quadrupole couplings", "method": {"name": "r²SCAN", "program": "dft", "known_error": "In our tests on 74 crystals, 83 quadrupole couplings of various elements lay typically 10% from the measured ones, and within 25% four times in five, though small ones can be far off."}, "notes": ["The gradients are for atoms at rest. Vzz is the tensor's principal value of largest size. A coupling is the size of eQVzz/h, for the isotope's tabulated quadrupole moment Q (Stone, IAEA, INDC(NDS)-0833, 2021).", "Spin–orbit coupling is left out, which can move the gradients at and beside Sb. In our tests it moved some heavy elements' by next to nothing, and Bi's in Bi₂Se₃ by over half.", "The remaining notes are on the crystal's structure and ground state.", "The gap in r²SCAN is typically 20 to 30% too narrow, by our tests."], "caution": "Some of these results are doubtful; see the notes after them.", "structure": {"cell": {"a": 5.279, "c": 10.892}, "sites": [["Sr", "2a", 0, 0, 0.25], ["Sb", "4d", "1/3", "2/3", 0], ["O", "12k", 0.3763, 0, 0.1016]], "relaxed_in": "r²SCAN", "starting_structure": "a guess, made by putting other elements into another crystal's structure, and relaxing or resizing it with learned potentials"}, "values": {"sites": {"Sr": {"Vzz_1e21_V_per_m2": -5.16, "asymmetry": 0.0, "isotope": "87Sr", "quadrupole_coupling_size_MHz": 38.0, "highest_NQR_line_MHz": 6.34}, "Sb": {"Vzz_1e21_V_per_m2": 3.95, "asymmetry": 0.0, "Vzz_axis": "along c", "isotope": "121Sb", "quadrupole_coupling_size_MHz": 51.8, "highest_NQR_line_MHz": 15.6}, "O": {"Vzz_1e21_V_per_m2": -8.68, "asymmetry": 0.9, "isotope": "17O", "quadrupole_coupling_size_MHz": 5.37, "highest_NQR_line_MHz": 1.44}}}, "ground_state": {"method": "r²SCAN", "program": "dft", "energy_above_hull_meV_per_atom": 0, "magnetic_order": "none"}, "notes_on_the_results": {"notes": ["By Löwdin's projections, Sb's p orbital along the axis of Vzz holds 0.58 electrons, and the two across it 0.59 each on average. These counts move charge from anions to cations, so they compare only between sites with like neighbours, and to about 0.03 electron. In our tests an imbalance of under 0.2 electron followed the gradient poorly.", "Where the asymmetry is near 1, Vzz's sign and axis say little."]}, "run_times": {"this_property": ["r²SCAN single point with electric field gradients (18 atoms, 196 k-points): 11 s on 4 vCPUs (AMD EPYC).", "r²SCAN single point (18 atoms, 196 k-points): 15 s on 4 vCPUs (AMD EPYC).", "Together these used 1.7 vCPU-minutes."]}}